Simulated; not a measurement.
{"formula": "Cu11Mg4O15", "space_group": "Pm", "property": "relaxed structure and formation energy", "method": {"name": "r²SCAN", "program": "dft", "known_error": "On oxides and halides in our tests, it missed measured formation enthalpies by 0.07 eV per atom and volumes by 1% on average. Its competing phases and elements may have used any of our builds. Put on one zero, their energies agreed within 0.13 meV per atom in nine of ten, but about one magnetic run in fifty ended in another state."}, "notes": ["A learned potential took the relaxation's first steps, and DFT finished it. No distortion of lower symmetry was looked for, except any that an order of spins or orbitals brings, so the crystal may be unstable against one.", "The hull is built from a list of measured and predicted phases of these elements, in the same method. Most of those were relaxed by a learned potential and then loosely by DFT, which in a few left the potential's cell as it was.", "In our tests the cohesive energies of 22 transition metals missed by 0.4 eV per atom on average, and a compound carries its elements' errors in proportion.", "A label such as Cu1 counts that element's sites, in the structure's order.", "The formation energy is relative to fcc Cu, hcp Mg and O₂ molecules.", "Its gap is called direct or indirect in the zone of the magnetic cell, which is twice as large as the crystal's primitive cell and folds its bands.", "r²SCAN can choose the wrong magnetic order, or give one to a crystal that really has none."], "caution": "Some of these results are doubtful; see the notes after them.", "values": {"formation_energy_eV_per_atom": -1.307, "energy_above_hull_meV_per_atom": 51, "cohesive_energy_eV_per_atom": 4.38, "band_gap_eV": 0.58, "gap_is_direct": false, "least_direct_gap_eV": 0.62, "density_g_per_cm3": 5.74, "volume_Å3_per_atom": 9.99, "magnetic_order": "antiferromagnetic", "kind_of_order_is_decided_in_this_method": true, "net_moment_μB_per_formula_unit": 0.0, "dimensions_of_bonding": 3, "is_polar": true, "nearest_neighbours_Å": {"Cu–O": 1.9, "Mg–O": 2.01}, "neighbours": {"Cu1, Cu8, Cu12, Cu21 and Cu22": "6 O (4 at 1.91 to 2.00 and 2 at 2.50 to 2.79 Å)", "Cu2, Cu3, Cu4, Cu5, Cu6, Cu19 and Cu20": "5 O (4 at 1.90 to 2.01 and 1 at 2.45 to 2.59 Å) [more O from 2.84 Å]", "Cu7": "6 O (4 at 1.92 to 2.00 and 2 at 2.54 to 2.69 Å) [CuO₆ octahedron, uneven bonds, angles 81 to 98°]", "Cu9, Cu13, Cu14, Cu15 and Cu16": "5 O (4 at 1.90 to 2.00 and 1 at 2.62 to 2.76 Å) [more O from 2.85 Å]", "Cu10 and Cu11": "6 O (4 at 2.00 to 2.05 and 2 at 2.36 to 2.41 Å) [CuO₆ octahedron, uneven bonds, angles 81 to 99°]", "Cu17": "5 O (4 at 1.90 to 2.00 and 1 at 2.63 Å) [1 more O at 2.99 Å]", "Cu18": "5 O (4 at 1.91 to 2.00 and 1 at 2.43 Å) [1 more O at 2.90 Å]", "Mg1, Mg2, Mg3, Mg4, Mg5, Mg6, Mg7 and Mg8": "6 O at 2.01 to 2.25 Å [MgO₆ octahedron, uneven bonds, angles 82 to 98°]", "O1, O2, O3, O4, O5, O26, O27 and O28": "4 Cu (2 at 1.91 to 1.92 and 2 at 2.49 to 2.66 Å) and 2 Mg at 2.01 to 2.02 Å", "O6, O7, O14 and O15": "5 Cu (3 at 1.90 to 2.00, 1 at 2.36 to 2.41 and 1 at 2.69 to 2.77 Å) and 1 Mg at 2.08 to 2.10 Å", "O8, O13, O18, O19, O20, O21, O22, O23, O24 and O25": "3 Cu at 1.92 to 2.00 Å and 2 Mg at 2.11 to 2.21 Å", "O9, O10, O11 and O12": "4 Cu at 1.96 to 2.05 Å and 1 Mg at 2.15 to 2.25 Å", "O16 and O17": "4 Cu (3 at 1.95 to 2.00 and 1 at 2.78 to 2.79 Å) and 2 Mg at 2.13 to 2.23 Å", "O29 and O30": "6 Cu (4 at 1.90 to 2.02, 1 at 2.43 to 2.45 and 1 at 2.75 to 2.76 Å)"}, "shortest_distances_of_other_pairs_Å": {"Cu–Cu": 2.77, "Cu–Mg": 2.87, "Mg–Mg": 3.19}, "lowest_mixture_of_other_formulas": [{"formula": "CuO", "space_group": "C2/c", "share_of_atoms": 0.733, "formation_energy_eV_per_atom": -0.771, "structure_is_from": "the Materials Project"}, {"formula": "MgO", "space_group": "Fm-3m", "share_of_atoms": 0.267, "formation_energy_eV_per_atom": -2.973, "structure_is_from": "the Materials Project"}], "energy_above_that_mixture_meV_per_atom": 51}, "structure": {"cell": {"a": 9.413, "b": 3.981, "c": 16.007, "beta": 91.66}, "sites": [["Cu", "1a", 0, 0, 0], ["Cu", "1a", 0.0023, 0, 0.6039], ["Cu", "1a", 0.0082, 0, 0.2001], ["Cu", "1a", 0.0134, 0, 0.8001], ["Cu", "1a", 0.32, 0, 0.4082], ["Cu", "1a", 0.3266, 0, 0.0087], ["Cu", "1a", 0.33, 0, 0.6044], ["Cu", "1a", 0.3328, 0, 0.2077], ["Cu", "1a", 0.3382, 0, 0.8069], ["Cu", "1a", 0.6646, 0, 0.3627], ["Cu", "1a", 0.6706, 0, 0.9617], ["Cu", "1a", 0.994, 0, 0.4007], ["Cu", "1b", 0.4953, 0.5, 0.4744], ["Cu", "1b", 0.5017, 0.5, 0.0748], ["Cu", "1b", 0.5047, 0.5, 0.6724], ["Cu", "1b", 0.5064, 0.5, 0.2737], ["Cu", "1b", 0.5117, 0.5, 0.8732], ["Cu", "1b", 0.8233, 0.5, 0.4689], ["Cu", "1b", 0.8301, 0.5, 0.0691], ["Cu", "1b", 0.832, 0.5, 0.6699], ["Cu", "1b", 0.835, 0.5, 0.2685], ["Cu", "1b", 0.841, 0.5, 0.8686], ["Mg", "1a", 0.6612, 0, 0.5625], ["Mg", "1a", 0.6685, 0, 0.1624], ["Mg", "1a", 0.6749, 0, 0.7618], ["Mg", "1b", 0.1606, 0.5, 0.5136], ["Mg", "1b", 0.1641, 0.5, 0.3135], ["Mg", "1b", 0.1673, 0.5, 0.1131], ["Mg", "1b", 0.1705, 0.5, 0.9134], ["Mg", "1b", 0.1721, 0.5, 0.7129], ["O", "1a", 0.1591, 0, 0.333], ["O", "1a", 0.162, 0, 0.5332], ["O", "1a", 0.1662, 0, 0.9332], ["O", "1a", 0.1715, 0, 0.1323], ["O", "1a", 0.1767, 0, 0.7321], ["O", "1a", 0.4962, 0, 0.4708], ["O", "1a", 0.5019, 0, 0.0723], ["O", "1a", 0.5147, 0, 0.6627], ["O", "1a", 0.5227, 0, 0.2636], ["O", "1a", 0.5264, 0, 0.8631], ["O", "1a", 0.8109, 0, 0.4558], ["O", "1a", 0.8168, 0, 0.0547], ["O", "1a", 0.821, 0, 0.6577], ["O", "1a", 0.8308, 0, 0.2539], ["O", "1a", 0.8359, 0, 0.854], ["O", "1b", 0.0049, 0.5, 0.4139], ["O", "1b", 0.0112, 0.5, 0.0134], ["O", "1b", 0.013, 0.5, 0.6149], ["O", "1b", 0.0155, 0.5, 0.2119], ["O", "1b", 0.0216, 0.5, 0.8123], ["O", "1b", 0.3114, 0.5, 0.4177], ["O", "1b", 0.3183, 0.5, 0.0177], ["O", "1b", 0.3198, 0.5, 0.6166], ["O", "1b", 0.3209, 0.5, 0.22], ["O", "1b", 0.3272, 0.5, 0.8188], ["O", "1b", 0.6659, 0.5, 0.5418], ["O", "1b", 0.6723, 0.5, 0.142], ["O", "1b", 0.6727, 0.5, 0.742], ["O", "1b", 0.6756, 0.5, 0.342], ["O", "1b", 0.6806, 0.5, 0.9412]], "relaxed_in": "r²SCAN", "before_relaxation": {"source": "a calculated one from the Materials Project", "space_group": "Pmm2", "cell": {"a": 4.04, "b": 9.444, "c": 16.241}, "sites": [["Cu", "1a", 0, 0, 0], ["Cu", "1a", 0, 0, 0.3999], ["Cu", "2g", 0, 0.3351, 0.1662], ["Cu", "2g", 0, 0.335, 0.7641], ["Cu", "2g", 0, 0.3358, 0.3638], ["Cu", "2g", 0, 0.3355, 0.5659], ["Cu", "2g", 0, 0.3361, 0.9636], ["Cu", "2h", 0.5, 0.1645, 0.6942], ["Cu", "2h", 0.5, 0.1648, 0.0933], ["Cu", "2h", 0.5, 0.1647, 0.4936], ["Cu", "2h", 0.5, 0.1658, 0.2926], ["Cu", "2h", 0.5, 0.1659, 0.8927], ["Mg", "1a", 0, 0, 0.2017], ["Mg", "1a", 0, 0, 0.6019], ["Mg", "1a", 0, 0, 0.803], ["Mg", "1d", 0.5, 0.5, 0.0551], ["Mg", "1d", 0.5, 0.5, 0.2552], ["Mg", "1d", 0.5, 0.5, 0.4552], ["Mg", "1d", 0.5, 0.5, 0.6553], ["Mg", "1d", 0.5, 0.5, 0.8547], ["O", "1b", 0, 0.5, 0.0332], ["O", "1b", 0, 0.5, 0.2346], ["O", "1b", 0, 0.5, 0.4334], ["O", "1b", 0, 0.5, 0.635], ["O", "1b", 0, 0.5, 0.8331], ["O", "1c", 0.5, 0, 0.0255], ["O", "1c", 0.5, 0, 0.2245], ["O", "1c", 0.5, 0, 0.4257], ["O", "1c", 0.5, 0, 0.625], ["O", "1c", 0.5, 0, 0.8246], ["O", "2g", 0, 0.1541, 0.7057], ["O", "2g", 0, 0.1579, 0.1066], ["O", "2g", 0, 0.1585, 0.3029], ["O", "2g", 0, 0.1579, 0.5071], ["O", "2g", 0, 0.1583, 0.903], ["O", "2h", 0.5, 0.3452, 0.1515], ["O", "2h", 0.5, 0.3454, 0.3518], ["O", "2h", 0.5, 0.3452, 0.5518], ["O", "2h", 0.5, 0.3457, 0.752], ["O", "2h", 0.5, 0.3458, 0.9515]]}}, "notes_on_the_results": {"notes": ["The crystal's relaxation began in space group Pmm2 with 60 atoms in the primitive cell, and didn't keep that symmetry.", "Through its 5 to 6 O, each Cu shares edges with 3 to 9 Cu and 2 to 5 Mg, and corners with 5 to 9 Cu (Cu–O–Cu 85 to 178°) and 0 to 2 Mg. Through its 6 O, each Mg shares edges with 8 to 11 Cu and 0 to 2 Mg, and corners with 3 to 5 Cu and 2 Mg (Mg–O–Mg 161 to 162°).", "Another structure of this formula, one from the Materials Project in space group Pmm2, lies 2 meV per atom above the crystal, which counts as a tie, and has nearly the same volume.", "Without a U, the gap in r²SCAN of a compound with moments on an open d shell can be several times too narrow."]}, "run_times": {"relaxation_and_ground_state": ["The learned potential PET-MAD, first guess at the structure, which DFT may not use (60 atoms): 12 s on 4 vCPUs (Intel Xeon).", "r²SCAN single point, 66 runs: from 31 s (60 atoms, 60 k-points, light settings) to 7.0 min (60 atoms, 60 k-points, spin-polarised, light settings) on 16 vCPUs, summing to 3.2 h.", "r²SCAN relaxation, 8 runs (spin-polarised): from 3.3 min (120 atoms, 20 k-points, 6 steps) to 9.1 min (120 atoms, 20 k-points, 11 steps) on 16 vCPUs (AMD EPYC), summing to 48 min.", "r²SCAN single point with band energies, 3 runs (120 atoms, 40 k-points, spin-polarised): from 12 min (bands at 52 k-points) to 15 min (bands at 55 k-points) on 16 vCPUs (AMD EPYC), summing to 40 min.", "Together these used 74 vCPU-hours."]}}